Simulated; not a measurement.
{"formula": "LiCuO", "space_group": "I4/mmm", "property": "point defect", "of": {"defect": "F on O's site"}, "method": {"name": "r²SCAN supercell at one k-point, searched from several starting structures in PBEsol, corrected for its size, and set against HSE06's band edges", "program": "VASP 6.6.1, with our DFT code for the band edges and the permittivity, and pydefect 0.10.1 for the correction"}, "notes": ["Charges from +1 to −1 were calculated, in a supercell of 96 atoms whose images lie 11.4 Å apart. There, at one mean-value k-point, away from Γ, VASP relaxed twelve defect structures with PBEsol, and then, with r²SCAN, the best at each charge that the defect held. A relaxation stops, often at its first step in the second functional, once it is predicted to gain under 4 meV more in the first or 8 meV in the second, and that gain is counted. One that runs out of steps may have up to 50 meV left. The size correction (after Kumagai and Oba) uses a static permittivity of 6.4 to 8.6 by axis.", "F₂ and O₂ are taken as no richer than at 1000 K and 1 bar, and all else is at 0 K.", "Only the nearest neighbours are listed, so longer bonds may be left out.", "The remaining notes are on the crystal's structure and ground state.", "r²SCAN puts Cu's and Ag's filled d levels too high, so such a compound's gap is typically 0.8 to 1.5 eV too narrow, and can close."], "caution": "Some of these results are doubtful; see the notes after them.", "values": {"host_band_gap_eV": 2.29, "stable_charges": null, "transition_levels": [{"charges": "+1/0", "above_valence_band_eV": null, "below_conduction_band_eV": null}, {"charges": "0/-1", "above_valence_band_eV": null, "below_conduction_band_eV": null}], "formation_energy_with_fermi_level_at_valence_band_top_eV": {"+1": 1.64, "0": null, "-1": 4.74}, "formation_energy_with_fermi_level_in_mid_gap_eV": null, "growth_for_these_energies": {"favours_the_defect": "most", "chemical_potentials_from_elements_at_0_K_eV": {"F": -4.05, "O": -1.61}, "in_equilibrium_with": ["elemental Cu", "solid LiF from the Materials Project"]}, "unpaired_electrons": {"+1": 0, "0": 1, "-1": 0}}, "structure": {"cell": {"a": 8.394, "c": 3.824}, "sites": [["Li", "8i", 0.3518, 0, 0], ["Cu", "8h", 0.3412, 0.3412, 0], ["O", "8j", 0.1904, 0.5, 0]], "relaxed_in": "r²SCAN", "starting_structure": "a measured one from the Crystallography Open Database"}, "ground_state": {"method": "r²SCAN", "program": "our DFT code", "energy_above_hull_meV_per_atom": 0, "magnetic_order": "none"}, "notes_on_the_results": {"notes": ["Aligned by the mean electrostatic potential, HSE06's valence-band top lies 0.66 eV below r²SCAN's, and its conduction-band bottom 0.11 eV above r²SCAN's, whose gap is 1.52 eV with the supercell's settings. Unless it is said below, a deep level stays put while those edges move, so its depth changes by that edge's shift.", "The charges' crossing (+1/−1) lies 1.55 eV above the valence-band top.", "At a charge of +1, it has 2 Cu at 1.95 Å and 4 Li at 2.02 to 2.20 Å, where O had 2 Cu at 1.84 Å and 4 Li at 1.94 to 2.03 Å. At a charge of −1, it has 4 Li at 1.80 to 1.98 Å, where O had 2 Cu at 1.84 Å and 4 Li at 1.94 to 2.03 Å (of which 2 Cu are now 2.68 Å away), and lies 0.4 Å off the site, and 2 Cu atoms have moved 1.1 Å off their sites. At a charge of 0 the defect has the localised electron. It is shared by two Cu, which close from 2.90 to 2.39 Å and hold 23% of its orbital each.", "The following capture's numbers are only for information, and aren't settled, since the energy of one of its two charges isn't. At a charge of 0 the defect can capture a hole from the valence-band top, which frees 1.34 eV. The atoms then move, by 4.1 amu^½ Å in mass-weighted distance, and give 0.69 eV to phonons, so the emission peaks at 0.65 eV. Of that relaxation, 0.08 eV is the correction for the cell's size, mostly for the ions' polarisation beyond it. The motion and its forces are only those within the cell. By the forces that set off that motion, the phonons' mean energy is 34 meV, and so the Huang–Rhys factor is 20. That makes the band 0.36 eV wide at half its height in the cold, and 0.47 eV at 300 K. The two states' parabolas cross 0.16 eV up, which is the classical barrier to capture without light. Any error in HSE06's gap passes into these energies.", "At a charge of 0 the electron is loosely trapped. In our tests such ones came out up to 1.1 eV deeper than in HSE06, so that charge's energy and levels aren't settled. That charge may be the lowest in mid-gap, so the energy there isn't settled.", "These numbers aren't settled, and are only for information. The charges that came out stable are +1, 0 and −1. With the Fermi level at the valence-band top, the formation energy came out at 2.97 eV at a charge of 0. A localised carrier's energy is from an orbital of the distorted cell without it, and moves with its band edge from r²SCAN to HSE06. Counted from the valence-band top, the runs put the level (+1/0) at 1.34 eV and the level (0/−1) at 1.76 eV. In mid-gap the formation energy came out at 2.78 eV."], "on_the_method": {"known_error": "Twenty donors' levels were 0.15 eV from measured ones on average, but the seven deeper than 0.1 eV were 0.4 off and the worst 1.4; formation energies were 0.5 eV off for Schottky and Frenkel pairs, nearly all in halides, and a like calculation of neutral oxygen vacancies was 0.8 eV off."}}, "run_times": {"this_property": ["Our DFT code, r²SCAN single point (12 atoms, 81 k-points): 9 s on 4 vCPUs (AMD EPYC).", "Our DFT code, HSE06 single point with band energies (12 atoms, 192 k-points, bands at 2 k-points): 51 s on 16 vCPUs (AMD EPYC).", "Our DFT code, r²SCAN single point with band energies (12 atoms, 192 k-points, bands at 4 k-points): 8 s on 4 vCPUs (AMD EPYC).", "Our DFT code, r²SCAN DFPT Γ-point phonons, permittivity and Born charges with their ground state (12 atoms, 160 k-points, further k-points of its own for the field's response): 24 s on 16 vCPUs (AMD EPYC).", "pydefect, finite-size charge corrections, 15 runs: 2 to 4 s each on 4 vCPUs (AMD EPYC), summing to 44 s.", "Its runs, timed or not, include those on the perfect crystal, and any on an element, but not those behind its hull of competing phases."]}}